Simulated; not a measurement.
{"series": "The hops that limit the travel of guests between the sites in C54 TiSi2", "what_changes": "the guest", "about": "These values are gathered from the members' own records, and the series may have further members that aren't given here. A pair of members is compared in the methods that have both. The methods disagree on it if two put it in opposite orders, each by more than any stated margin, and it's otherwise too close to tell if one is within that margin. Signs are counted likewise. A percentage is null where the mean size is within the margin. Agreement between methods doesn't show that they're right.", "quantities": [{"quantity": "the migration volume, in Å³", "methods_and_checks": ["Plane-wave PAW DFT, from supercells' stresses, with each method on its own lattice. This kind missed its check against measurements. The main methods missed five measured migration volumes, all small and four of them in metals, by 93% of their mean size on average, and one in its sign. PBEsol came within 15% on average of ten activation volumes of diffusion in Cu, Ag, Au and Al, but those are mostly the vacancy's formation. Five interstitials' anisotropies at rest in bcc metals came within 4% on average, though four were measured only as one range. No compound or saddle's anisotropy was checked. The k-mesh suits the barrier and the migration volume, in which its error mostly cancels, but is coarse for each state's own relaxation volume and dipole. "], "members": [{"member": "an interstitial B", "PBEsol": 4.8, "r²SCAN": 5.2, "RPBE": 5.2}, {"member": "an interstitial C", "PBEsol": 5.9, "r²SCAN": 6.5, "RPBE": 6.4}, {"member": "an interstitial F", "PBEsol": -0.3, "r²SCAN": 0.2, "RPBE": 0.0}, {"member": "an interstitial H", "PBEsol": 0.9, "r²SCAN": 1.0, "RPBE": 1.0}, {"member": "an interstitial He", "PBEsol": 0.9, "r²SCAN": 1.4, "RPBE": 1.4}, {"member": "an interstitial N", "PBEsol": -0.6, "r²SCAN": -0.3, "RPBE": -0.1}, {"member": "an interstitial O", "PBEsol": 2.0, "r²SCAN": 2.3, "RPBE": 2.1}], "agreement": {"margin": 0.7, "all methods": {"on_each_member's_sign": {"agree": 5, "disagree": 0, "too_close_to_tell": 2}, "on_each_pair's_order": {"agree": 18, "disagree": 0, "too_close_to_tell": 3}}, "r²SCAN against PBEsol": {"on_each_member's_sign": {"agree": 5, "disagree": 0, "too_close_to_tell": 2}, "on_each_pair's_order": {"agree": 19, "disagree": 0, "too_close_to_tell": 2}, "mean_difference": 0.386, "mean_absolute_difference_as_percent_of_the_mean_size": 17.5, "mean_absolute_difference_in_changes_between_members_as_percent_of_their_mean_size": 6.8}, "RPBE against PBEsol": {"on_each_member's_sign": {"agree": 5, "disagree": 0, "too_close_to_tell": 2}, "on_each_pair's_order": {"agree": 18, "disagree": 0, "too_close_to_tell": 3}, "mean_difference": 0.343, "mean_absolute_difference_as_percent_of_the_mean_size": 15.6, "mean_absolute_difference_in_changes_between_members_as_percent_of_their_mean_size": 7.1}}}]}